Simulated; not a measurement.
{"formula": "Bi4HgSeS6", "space_group": "C2/m", "property": "refractive index and optical absorption", "method": {"name": "r²SCAN with spin–orbit coupling, by independent particles, with the shift that would give HSE06's gap without the coupling, and without excitons, local fields or phonons", "program": "dft", "known_error": "In our tests it missed 15 measured gaps of compounds of Tl, Pb or Bi by 0.4 eV on average, mostly too low, and eight refractive indices were 4% too high."}, "notes": ["Each transition is smeared by 0.1 eV, which limits how well an onset is placed.", "The remaining notes are on the crystal's structure and ground state.", "The ground state's two gaps alone don't show whether spin–orbit coupling has inverted the bands.", "Without spin–orbit coupling, the gap in r²SCAN+rVV10 of a compound of Pb, Bi or Po can be far wider than the real one, as it is in PbTe and Bi₂Te₃.", "With spin–orbit coupling a gap in r²SCAN+rVV10 is usually too narrow, unless the bands are inverted, so it needn't be nearer the real one than the gap without."], "values": {"refractive_index_at_long_wavelengths": 3.77, "electronic_permittivity": 14.2, "refractive_index_at_589_nm": 4.42, "refractive_index_at_589_nm_by_polarisation": {"at 24° from c": 4.2, "along b": 4.61, "at 40° from a": 4.49}, "birefringence_at_long_wavelengths": 0.59, "birefringence_at_589_nm": 0.411, "abbe_number": null, "onset_of_direct_absorption_at_1_per_μm_eV": 0.99, "onset_above_band_gap_eV": 0.15, "onset_of_direct_absorption_at_10_per_μm_eV": 1.73, "direct_absorption_at_589_nm_per_μm": 31, "efficiency_of_an_ideal_solar_cell_0.5_μm_thick_by_direct_absorption_percent": 24.8}, "structure": {"cell": {"a": 13.667, "b": 4.063, "c": 11.621, "beta": 106.15}, "sites": [["Bi", "4i", 0.1241, 0, 0.4231], ["Bi", "4i", 0.3155, 0, 0.1583], ["Hg", "2a", 0, 0, 0], ["Se", "2d", 0, 0.5, 0.5], ["S", "4i", 0.0349, 0, 0.8088], ["S", "4i", 0.2613, 0, 0.6419], ["S", "4i", 0.3285, 0, 0.9387]], "relaxed_in": "r²SCAN+rVV10", "starting_structure": "a calculated one, made by putting other elements into a structure from the Materials Project or the Crystallography Open Database and relaxing it with the learned potential PET-OMat"}, "ground_state": {"method": "r²SCAN+rVV10", "program": "dft", "energy_above_hull_meV_per_atom": 13, "magnetic_order": "none"}, "notes_on_the_results": {"notes": ["Every transition is moved up by 0.28 eV, which without the coupling would make the least direct gap 1.50 eV, as in HSE06. The coupling narrows r²SCAN's least direct gap by 0.65 eV, to 0.57 eV, which the shift makes 0.86 eV. It narrows r²SCAN's band gap by 0.65 eV, and the same change turns the 1.49 eV in HSE06 into 0.84 eV.", "Some polarisation reaches 1 per μm at 0.86 eV, and at 1.30 eV all of them do, a spread of 0.45 eV. The first polarisation lies along b and the last at 29° from c, 90° apart.", "Up to 8 eV, the mean ε₂, smoothed by 0.1 eV, has a peak of 21 at 3.0 eV.", "Light of 589 nm lies above the direct gap, so the index there is the real part of a complex one, which we haven't tested and which can change fast with the wavelength. The mean index doesn't rise from 656 nm to 486, where it is 4.84 and 4.36, so it has no Abbe number.", "Sunlight (AM1.5G) offers 52.5 mA/cm² above the band gap of 0.84 eV, of which a film 500 nm thick on a mirror, with no reflection at its front, absorbs 48.8. With only the radiative loss of a perfect absorber with that gap, a film's efficiency would be 24.8%.", "Without the coupling, by the same functional and shift, absorption would reach 1 per μm at 1.73 eV, which is 0.24 eV above its band gap of 1.49 eV; the spread between polarisations would be 0.54 eV; at 589 nm the absorption would be 4.3 per μm and the index 4.46; a film's efficiency would be 24.8%."]}, "run_times": {"this_property": ["r²SCAN single point, 2 runs (12 atoms): 18 s (36 k-points) and 42 s (120 k-points) on 4 vCPUs (Intel Xeon).", "r²SCAN single point with band energies (12 atoms, 36 k-points, bands at 73 k-points): 11 s on 16 vCPUs (Intel Xeon).", "r²SCAN single point with band energies, 2 runs (12 atoms, 36 k-points): 19 s (bands at 11 k-points) and 25 s (bands at 26 k-points) on 4 vCPUs (Intel Xeon).", "HSE06 single point with band energies (12 atoms, 60 k-points, bands at 7 k-points): 52 s on 16 vCPUs (Intel Xeon).", "r²SCAN+SOC single point with band energies (12 atoms, 36 k-points, with a search for the band edges over many further k-points): 22 s on 16 vCPUs (Intel Xeon).", "r²SCAN+SOC single point with independent-particle optics (12 atoms, 135 k-points, 1,080-point k-mesh for the optics, 246 bands): 6.0 min on 16 vCPUs (AMD EPYC).", "r²SCAN single point with independent-particle optics (12 atoms, 135 k-points, 1,080-point k-mesh for the optics, 123 bands): 1.7 min on 16 vCPUs (Intel Xeon).", "r²SCAN single point with independent-particle optics (12 atoms, 81 k-points, 123 bands, k·p interpolation between the k-points): 2.4 min on 4 vCPUs (Intel Xeon).", "Together these used 2.7 vCPU-hours."]}}